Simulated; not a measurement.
{"formula": "KGa", "space_group": "Pnma", "property": "Seebeck coefficient against doping and temperature", "of": {"carriers": "holes"}, "method": {"name": "Boltzmann equation at a constant relaxation time, on HSE06's bands with spin–orbit coupling, as our own script fitted them to its levels and r²SCAN's", "program": "The DFT code and BoltzTraP2 26.3.1", "known_error": "In our tests on five undoped semimetals at 300 K, it had the wrong sign in two, and missed the measured coefficients by 8 to 79 μV/K, while it gave another, Fe₂VAl, a false gap of about 1 eV. In later tests with the DFT code on ScAs and WSi₂, whose bands overlap by over 1 eV, it had the right signs, and missed their small coefficients by up to 7 μV/K. Our only test on a doped crystal whose bands overlap by over 0.1 eV in r²SCAN was Cu₃SbSe₄, which is really a semiconductor, and there it missed measured coefficients by up to 370 μV/K."}, "notes": ["BoltzTraP2 interpolated the bands from 633 k-points that symmetry leaves distinct, and misses further points near the edges by about 15 meV.", "Each mass is that of one parabolic band with as many holes and the same conductivity or Seebeck coefficient. Those are of the holes alone, and count the undoped crystal's own among them.", "The values without an axis are for grains of all orientations side by side.", "While one sign of carrier conducts, the coefficient depends on how the relaxation time changes with energy, and not on its length. The second set of values has scattering in proportion to the density of states, which in doped crystals missed measurements by more, nearly always falling short, and sometimes had the wrong sign. Among undoped semimetals it had the measured sign in CoSi, NbP, NbAs, TaAs and ScAs, but on r²SCAN's bands not in Fe₂VAl.", "Doping only moves the Fermi level in the static crystal's bands, which is crude at 10²¹ per cm³. Phonon drag and polarons are left out, and whether the crystal can be so doped or so heated isn't calculated."], "caution": "Some of these results are doubtful; see the notes after them.", "values": {"seebeck_coefficient_microvolt_per_K": null}, "structure": {"cell": {"a": 10.044, "b": 4.47, "c": 6.397}, "sites": [["K", "4c", 0.1744, 0.25, 0.0655], ["Ga", "4c", 0.0184, 0.25, 0.5624]], "relaxed_in": "r²SCAN", "starting_structure": "a calculated one from the Materials Project"}, "ground_state": {"method": "r²SCAN", "program": "dft", "energy_above_hull_meV_per_atom": 74, "magnetic_order": "none"}, "notes_on_the_results": {"notes": ["The interpolation misses further points near the edges by about 15 meV, which is more than our check allows. So the figures are only a guide, and aren't counted as this crystal's values.", "The bands are r²SCAN's, corrected by a fit to HSE06's own levels at 42 k-points. Near the edges the fit misses a point that is left out of it by about 6 meV, on average.", "The bands have an overlap of 0.22 eV, against an overlap of 0.17 eV in r²SCAN with spin–orbit coupling. A narrow gap or an overlap can change much with the method, and these results with it. HSE06 was made self-consistent on a thin k-mesh, which can widen a narrow gap by about 0.05 eV.", "Within 0.3 eV of their top, the valence bands have maxima at a point near k = (0, 0.43, 0.13) (2 valleys), at a point near k = (0.14, 0.49, 0) (2 valleys, 0.06 eV lower), at a point near k = (0.44, 0.42, 0.45) (4 valleys, 0.17 eV lower), at a point near k = (0.47, 0.42, 0.5) (2 valleys, 0.19 eV lower) and further off at other points. Here k is in the reciprocal axes of the conventional cell. Valleys with a barrier of under 15 meV between them count as one.", "If the real crystal has a gap, even HSE06 may leave it too narrow or closed, since the structure was relaxed without one, which can move the bonds that set it.", "The undoped crystal's own electrons and holes change the coefficient by 10 μV/K or more up to 10²⁰ per cm³ at 300 K, up to 10²¹ at 600 K and up to 10²¹ at 900 K, and the second set's often at heavier doping and lower temperature too. Those values, of which some even have their sign reversed, hang on the overlap, and on giving electrons and holes the same relaxation time.", "The undoped values hang on the overlap, and the coefficient above all on the assumption that electrons and holes have the same relaxation time.", "The highest power factor is sought among the dopings of 10¹⁷ to 10²¹ per cm³ that give the coefficient the carriers' own sign, and leave the Fermi level within 0.5 eV of the overlap. At 600 and 900 K it is still rising at one of those limits. At 300, 600 and 900 K its coefficient is under 100 μV/K in size, so the carriers' own conduction of heat would leave a poor thermoelectric.", "The remaining notes are on the crystal's structure and ground state.", "Another structure of this formula, one built by analogy with a form of KTl, in space group Cmce, lies 42 meV per atom below the crystal."]}, "run_times": {"this_property": ["r²SCAN+SOC single point with band energies, 10 runs (8 atoms, 180 k-points): from 12 s (bands at 8 k-points) to 48 s (bands at 124 k-points) on 16 vCPUs, summing to 4.2 min.", "Gaussian-process model of a hybrid's correction to the bands, 3 runs: 3 to 4 s each on 4 vCPUs (AMD EPYC), summing to 11 s.", "HSE06+SOC single point with band energies, 2 runs (8 atoms, 18 k-points, light settings): 58 s (bands at 15 k-points) and 62 s (bands at 19 k-points) on 16 vCPUs (AMD EPYC).", "BoltzTraP2, band interpolation and Boltzmann transport (8 atoms, 8 bands, 633 irreducible k-points): 17 s on 4 vCPUs (AMD EPYC).", "BoltzTraP2, band interpolation and search for valleys (8 atoms, 8 bands, 633 irreducible k-points): 17 s on 4 vCPUs (AMD EPYC).", "Together these used 1.7 vCPU-hours."]}}